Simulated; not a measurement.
{"material": "amorphous Zn₅₈Ge₂₂In₁₄Sn₆ oxide", "nominal_atomic_percent": {"Ge": 9.36, "In": 5.96, "O": 57.45, "Sn": 2.55, "Zn": 24.68}, "how_its_cells_were_made": "The learned potential PET-MAD-S 1.6 cooled 6 melts of about 101 atoms (starting temperature 2900 to 3500 K) at 63 to 77 K/ps, with its pressure corrected to DFT's, to 45% of their starting temperature, and then to 300 K in a few ps. VASP, in r²SCAN+rVV10 without spin, then relaxed each glass's atoms and volume at 0 K. Springs kept the hot anions from pairing. So fast a quench leaves more disorder than a real glass has, and the composition may really crystallise or unmix.", "cell": "Number 5 of 6. One cell's values scatter about the glass's.", "atoms_in_the_cell": {"Ge": 9, "In": 6, "O": 57, "Sn": 3, "Zn": 24}, "structure": {"method": "A learned potential's quench, last relaxed in r²SCAN+rVV10 by our DFT code.", "cubic_cell_side_angstrom": 10.803, "positions_angstrom": {"Ge": [[5.02, 8.95, 8.45], [1.71, 1.38, 8.39], [10.07, 0.04, 7.02], [3.39, 7.51, 6.34], [7.91, 2.2, 8.14], [5.22, 2.28, 10.77], [7.74, 5.03, 4.63], [2.52, 4.94, 2.81], [3.73, 0.69, 4.57]], "In": [[3.33, 6.98, 0.1], [4.86, 4.84, 5.65], [0.95, 9.3, 4.49], [10.3, 3.99, 7.43], [9.24, 9.27, 0.95], [8.63, 8.71, 4.14]], "O": [[5.45, 0.6, 0.44], [5.81, 5.22, 9.32], [4.56, 7.37, 5.01], [7.2, 9.4, 5.36], [4.82, 0.51, 5.92], [2.29, 0.54, 1.78], [4.19, 3.31, 7.05], [2.48, 1.9, 4.66], [0.01, 10.25, 10.75], [8.65, 0.61, 1.11], [6.24, 2.22, 9.23], [1.65, 8.31, 2.8], [10.38, 3.22, 0.72], [1.67, 8.17, 0.13], [10.18, 7.72, 5.15], [8.41, 3.84, 8.36], [2.72, 5.37, 9.83], [3.0, 9.92, 4.37], [8.76, 6.74, 8.36], [1.08, 1.92, 9.92], [7.8, 1.47, 4.01], [0.97, 5.02, 6.39], [4.91, 1.1, 3.31], [10.48, 10.68, 5.36], [3.1, 4.65, 4.44], [3.51, 8.77, 7.57], [0.79, 5.51, 3.03], [6.2, 7.91, 7.69], [0.25, 4.78, 9.23], [9.4, 1.72, 6.95], [4.54, 8.95, 1.91], [3.29, 0.74, 8.4], [6.25, 4.07, 4.25], [4.79, 8.29, 10.1], [8.51, 4.72, 2.94], [1.2, 2.58, 7.26], [6.73, 5.62, 6.22], [7.65, 8.7, 2.22], [6.05, 3.22, 1.2], [3.79, 2.92, 10.1], [10.54, 2.22, 3.47], [9.72, 7.1, 0.83], [3.44, 6.25, 2.08], [6.83, 1.78, 6.83], [7.53, 9.12, 10.37], [6.49, 6.5, 1.14], [2.24, 3.56, 1.79], [8.67, 1.1, 9.33], [1.86, 7.67, 5.57], [7.64, 6.78, 4.16], [3.58, 5.95, 7.14], [9.23, 9.47, 7.64], [5.77, 10.52, 8.53], [0.58, 7.47, 8.42], [0.74, 10.71, 8.04], [9.08, 4.24, 5.54], [10.08, 9.71, 2.93]], "Sn": [[4.97, 1.5, 7.67], [6.14, 8.42, 0.92], [10.11, 1.42, 10.78]], "Zn": [[10.04, 7.64, 7.06], [0.62, 6.19, 4.92], [2.25, 3.45, 5.87], [9.3, 0.75, 2.96], [1.68, 5.84, 8.17], [10.11, 6.38, 9.76], [6.73, 0.42, 5.26], [4.15, 4.44, 8.79], [7.85, 8.47, 8.54], [7.24, 5.52, 8.11], [8.16, 6.44, 2.13], [4.14, 0.09, 1.79], [6.34, 2.51, 3.08], [1.58, 9.71, 1.34], [0.6, 7.11, 1.78], [9.26, 2.38, 4.99], [3.58, 8.08, 3.37], [6.42, 7.64, 5.69], [1.46, 3.81, 10.64], [0.86, 9.1, 9.34], [7.07, 0.24, 10.19], [6.17, 4.89, 0.3], [10.14, 3.88, 2.5], [1.6, 1.96, 2.86]]}}, "density": {"method": "The volume that VASP's r²SCAN+rVV10 gave after the learned potential's quench.", "known_error": "It was 4% from the measured density (root mean square) in 45 oxide glasses and dense films.", "g_per_cm3": 5.51}, "thermal_conductivity": {"method": "Calculated by the harmonic theory of Allen and Feldman, in r²SCAN+rVV10 without spin, by our plane-wave PAW DFT code. That relaxed the cell's atoms again at its volume, to 0.003 eV/Å, and found its force constants by perturbation theory, at 500 eV and Γ. They were interpolated to 4×4×4 wavevectors, with the long-ranged forces of the Born charges. A mode's diffusivity sums its couplings to the others by the heat flux, and we gave that sum's delta function a Gaussian's standard deviation of 0.95 meV, which is four spacings of the lower half of the modes. The modes have Bose–Einstein statistics, and the structure is frozen at every temperature. Anharmonicity, the long free paths of sound waves, any electrons' heat and a film's interfaces are left out.", "known_error": "It usually reads low, and it failed its check on films. For about 55 bulk oxide glasses at room temperature, it gave a median 0.8 of the measured value, and 0.65 to 1.1 for eight in ten. About a quarter of those were measured as diffusivities, which we multiplied by our own heat capacities. For 19 oxide and nitride films the median was 0.8 too, but that range was 0.5 to 1.6, and it predicted the changes between one laboratory's films no better than assuming none. In–Zn and In–Ga–Zn oxides read 0.45 to 0.75, and no oxide of Hf or Zr could be checked. Other temperatures are nearly unchecked, and the cold values can be much lower still, as Si₃N₄'s was at 100 K.", "at_300_k_w_per_m_k": 0.726, "along_x_y_and_z_at_300_k_w_per_m_k": [0.758, 0.687, 0.732], "by_temperature_w_per_m_k": {"100 K": 0.452, "150 K": 0.57, "200 K": 0.644, "250 K": 0.693, "300 K": 0.726, "400 K": 0.766, "500 K": 0.787, "600 K": 0.8}}, "dielectric_response": {"method": "Perturbation theory in r²SCAN+rVV10 by our DFT code, on a shifted 2×2×2 mesh, with the ions' part from the harmonic modes at Γ. One soft mode can dominate that part in a cell.", "known_error": "These weren't themselves checked against measurements. In 356 oxide cells both constants were a median 2% above those of a method in VASP, whose static constant erred by about 25% against measured oxides. That one was 1.6 to 1.8 times too high for five of nine films with much La or Zr, and only 0.4 to 0.6 of the four highest measured constants, those of Nb₂O₅, SrTa₂O₆, LaLuO₃ and a bismuth borate.", "electronic_dielectric_constant": 3.92, "static_dielectric_constant": 12.0, "mean_born_charges_e": {"Ge": 3.38, "In": 3.18, "O": -1.98, "Sn": 3.89, "Zn": 2.14}}, "run_times": ["r²SCAN+rVV10 relaxation, perturbation theory with a field and Allen–Feldman sums in our DFT code (99 atoms): 654 s on 16 vCPUs (AMD EPYC)."]}